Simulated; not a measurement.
{"formula": "ScAg2", "space_group": "I4/mmm", "property": "relaxed structure and ground state", "method": {"name": "r²SCAN", "program": "VASP 6.6.1", "in_general": "The crystal is relaxed with density functional theory in VASP, a plane-wave PAW code, using r²SCAN, a meta-GGA functional, with spin. DFT starts from a learned potential's guess (PET-MAD or PET-OMat) where that lies near the starting structure, and from the starting structure too where the guess goes far. A few collinear magnetic orders are tried wherever a moment survives, and the relaxation keeps the starting symmetry unless such an order lowers it. All this is at 0 K, for perfectly ordered crystals, without zero-point energy, spin–orbit coupling, a Hubbard U or long-range dispersion forces. VASP gives the energies, forces and stresses, and our own optimiser moves the atoms and the cell, with the stress corrected for the finite cutoff."}, "values": {"volume_Å3_per_atom": 18.55, "density_g_per_cm3": 7.78, "formation_energy_eV_per_atom": -0.292, "cohesive_energy_eV_per_atom": 3.54, "band_gap_eV": 0.0, "magnetic_order": "none"}, "structure": {"cell": {"a": 3.532, "c": 8.924}, "sites": [["Sc", "2a", 0, 0, 0], ["Ag", "4e", 0, 0, 0.3331]], "relaxed_in": "r²SCAN", "starting_structure": "a calculated one from the Materials Project", "before_relaxation": {"space_group": "I4/mmm", "cell": {"a": 3.538, "c": 8.926}, "sites": [["Sc", "2a", 0, 0, 0], ["Ag", "4e", 0, 0, 0.3334]]}}, "notes_on_the_results": {"notes": ["Relaxed ScAg₂: space group I4/mmm, 3 atoms in the primitive cell, 18.55 Å³ per atom, 7.78 g/cm³", "Neighbours: Sc has 10 Ag (8 at 2.91 and 2 at 2.97 Å) and 4 Sc at 3.53 Å. Ag has 5 Ag (4 at 2.90 and 1 at 2.98 Å) and 5 Sc (4 at 2.91 and 1 at 2.97 Å).", "Formation energy: −0.292 eV per atom, from hcp Sc (space group P6_3/mmc, ferromagnetic in r²SCAN, unlike the real metal; the moments lower it by about 40 meV per atom) and fcc Ag (space group Fm-3m).", "Cohesive energy: 3.54 eV per atom, from free atoms. The elements' own are Sc 4.02, Ag 2.87.", "Magnetism: no moments. No lower state came from starting with parallel spins.", "Band gap (r²SCAN): none, so it is a metal. The density of states at the Fermi level, averaged over about 0.1 eV, is 0.37 per eV per atom."]}, "run_times": {"this_calculation": ["VASP, r²SCAN single point, 3 runs (3 atoms, light settings): from 37 s (400 k-points) to 86 s (400 k-points, spin-polarised) on 4 vCPUs (AMD EPYC), summing to 2.8 min.", "The learned potential PET-OMat, finite-difference Hessian to precondition DFT's relaxation, 2 runs (3 atoms): 8 to 10 s each on 4 vCPUs.", "VASP, r²SCAN relaxation (3 atoms, 400 k-points, 2 steps): 85 s on 4 vCPUs (AMD EPYC).", "VASP, r²SCAN relaxation (3 atoms, 1,944 k-points, 2 steps): 2.4 min on 16 vCPUs (AMD EPYC).", "VASP, r²SCAN single point with band energies (3 atoms, 864 k-points, bands at 184 k-points): 2.8 min on 4 vCPUs (AMD EPYC).", "Together these used 67 vCPU-minutes."]}}